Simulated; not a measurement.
{"formula": "Y3Cu2Ag4", "space_group": "C2/m", "property": "relaxed structure and formation energy", "method": {"name": "r²SCAN", "program": "dft", "known_error": "On alloys and other crystals with few anions or none in our tests, it missed measured formation enthalpies by 0.05 eV per atom and volumes by 1.5% on average. Its competing phases and elements may have used any of our builds. Put on one zero, their energies agreed within 0.13 meV per atom in nine of ten, but about one magnetic run in fifty ended in another state."}, "notes": ["A learned potential took the relaxation's first steps, and DFT finished it. No distortion of lower symmetry was looked for, except any that an order of spins or orbitals brings, so the crystal may be unstable against one.", "The hull is built from a list of measured and predicted phases of these elements, in the same method. Most of those were relaxed by a learned potential and then loosely by DFT, which in a few left the potential's cell as it was.", "In our tests the cohesive energies of 22 transition metals missed by 0.4 eV per atom on average, and a compound carries its elements' errors in proportion.", "The states at the Fermi level are averaged over about 0.1 eV.", "A label such as Y1 counts that element's sites, in the structure's order.", "The formation energy is relative to hcp Y (ferromagnetic in r²SCAN, unlike the real metal; the moments lower that metal by about 40 meV per Y atom), fcc Cu and fcc Ag.", "Our list of phases has no other structure of this formula, so none was compared."], "values": {"formation_energy_eV_per_atom": -0.227, "energy_above_hull_meV_per_atom": 65, "cohesive_energy_eV_per_atom": 3.74, "band_gap_eV": 0.0, "states_at_fermi_level_per_eV_per_atom": 0.67, "unenhanced_sommerfeld_coefficient_mJ_per_K2_per_mol_of_atoms": 1.58, "density_g_per_cm3": 7.36, "volume_Å3_per_atom": 20.68, "magnetic_order": "none", "dimensions_of_bonding": 3, "is_polar": false, "nearest_neighbours_Å": {"Cu–Ag": 2.57, "Y–Cu": 3.03}, "neighbours": {"Y1": "4 Cu at 3.03 Å, 8 Ag (2 at 3.07, 4 at 3.09 and 2 at 3.26 Å) and 2 Y at 3.47 Å", "Y2": "4 Cu (1 at 3.08, 2 at 3.14 and 1 at 3.29 Å), 8 Ag (7 at 3.10 to 3.19 and 1 at 3.58 Å) and 2 Y at 3.47 and 3.54 Å", "Cu": "4 Ag (2 at 2.57, 1 at 2.61 and 1 at 3.32 Å) and 6 Y at 3.03 to 3.29 Å", "Ag1": "2 Cu at 2.57 Å, 2 Ag at 2.74 and 3.15 Å and 6 Y at 3.07 to 3.19 Å", "Ag2": "2 Cu at 2.61 and 3.32 Å, 3 Ag (2 at 2.73 and 1 at 3.15 Å) and 6 Y at 3.09 to 3.58 Å"}, "lowest_mixture_of_other_formulas": [{"formula": "YAg2", "space_group": "I4/mmm", "share_of_atoms": 0.667, "formation_energy_eV_per_atom": -0.315, "structure_is_from": "the Materials Project"}, {"formula": "YCu2", "space_group": "Imma", "share_of_atoms": 0.333, "formation_energy_eV_per_atom": -0.244, "structure_is_from": "the Materials Project"}], "energy_above_that_mixture_meV_per_atom": 65}, "structure": {"cell": {"a": 10.584, "b": 4.44, "c": 8.793, "beta": 115.75}, "sites": [["Y", "2a", 0, 0, 0], ["Y", "4i", 0.3201, 0, 0.3556], ["Cu", "4i", 0.4111, 0, 0.739], ["Ag", "4i", 0.03, 0, 0.3633], ["Ag", "4i", 0.2778, 0, 0.9291]], "relaxed_in": "r²SCAN", "before_relaxation": {"source": "a calculated one from the Alexandria database", "space_group": "C2/m", "cell": {"a": 10.562, "b": 4.609, "c": 8.695, "beta": 115.47}, "sites": [["Y", "2a", 0, 0, 0], ["Y", "4i", 0.3237, 0, 0.3495], ["Cu", "4i", 0.41, 0, 0.7346], ["Ag", "4i", 0.0378, 0, 0.3676], ["Ag", "4i", 0.2814, 0, 0.9355]]}}, "notes_on_the_results": {"notes": ["No lower state came from starting with parallel or opposed spins."]}, "run_times": {"relaxation_and_ground_state": ["The learned potential PET-MAD, first guess at the structure, which DFT may not use (9 atoms): 15 s on 4 vCPUs (Intel Xeon).", "r²SCAN single point, 4 runs (9 atoms): from 12 s (192 k-points, light settings) to 16 s (60 k-points, spin-polarised) on 4 vCPUs (AMD EPYC), summing to 53 s.", "r²SCAN single point, 9 runs: from 8 s (9 atoms, 192 k-points, spin-polarised, light settings) to 22 s (18 atoms, 96 k-points, spin-polarised, light settings) on 16 vCPUs, summing to 2.0 min.", "r²SCAN relaxation, 2 runs (9 atoms): 15 s (240 k-points, 6 steps) and 17 s (480 k-points, 4 steps) on 16 vCPUs (AMD EPYC).", "r²SCAN single point with band energies (9 atoms, 240 k-points, bands at 314 k-points): 19 s on 16 vCPUs (AMD EPYC).", "Together these used 51 vCPU-minutes."]}}